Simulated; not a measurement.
{"formula": "Ba4Mg(CN2)4F2", "space_group": "P2_1/c", "property": "lattice thermal conductivity", "of": {"temperature_K": 300}, "method": {"name": "the phonons' Boltzmann equation with three-phonon, four-phonon and isotope scattering, and wave-like tunnelling between branches, on forces from r²SCAN", "program": "The DFT code, and phono3py 4.13, with our own scripts for the force constants, the four-phonon rates and the isotopes' scattering", "known_error": "In our test of r²SCAN near 300 K on 44 crystals that are bonded in three dimensions, it lay typically 13% above single crystals' measured values and 50% above polycrystals', and one in ten was off by a factor of 2. Our first tests had four-phonon rates from the quartic constants alone. With this record's method, on r²SCAN's or r²SCAN+rVV10's forces from the DFT code, 68 crystals' conductivities near 300 K lay a median of 12% above their measured values, and missed them by a factor of 1.3 on average. Most of those have no molecular ion."}, "notes": ["The crystal is taken as perfectly ordered, and any mixing of its elements on one kind of site, as in a solid solution, would usually lower the conductivity, and greatly if their masses differ widely.", "The conductivity is a mean over directions, for the perfect lattice as it is at 0 K, whether or not that survives to this temperature.", "The force constants were fitted to the forces in 70 randomly displaced supercells, with Born charges found by perturbation theory with r²SCAN.", "The strongest bonds set the cubic forces' share, which says little of a loosely held atom.", "The carriers' medians are weighted by the heat that each mode carries, and that of the free path needn't be the product of the other two. These medians follow whichever modes still carry the heat, so more scattering can raise them.", "Branches are counted from the lowest at each wavevector.", "The phonons' mesh has 125 wavevectors, and a listed mode's share of the heat is that of all its equivalent wavevectors together. The modes nearest Γ also stand for the longer waves that the mesh misses, so their shares, and those of the lowest frequencies, depend on the mesh.", "Tunnelling between branches is in the conductivity, and is left out of the shares of the heat and of the medians.", "The grains' walls are taken to scatter every phonon. The values by axis within one grain have the bulk crystal's tunnelling.", "An element's sites are numbered in the order in which the structure lists them.", "Wavevectors q are in the reciprocal axes of the conventional cell.", "The remaining notes are on the crystal's structure and ground state.", "The gap in r²SCAN is typically 20 to 30% too narrow, by our tests."], "values": {"conductivity_W_per_m_K": 1.6, "conductivity_by_axis_W_per_m_K": {"a": 1.5, "b": 1.6, "c": 1.7}, "isotopically_pure_conductivity_W_per_m_K": null, "conductivity_in_100_nm_grains_W_per_m_K": 1.3, "conductivity_by_axis_within_one_100_nm_grain_W_per_m_K": {"a": 1.2, "b": 1.3, "c": 1.4}, "frequency_below_which_heat_is_carried_in_100_nm_grains_cm-1": {"50%": 44, "90%": 161}, "percent_of_heat_by_the_lowest_three_branches_in_100_nm_grains": 69, "lattice_thermal_diffusivity_mm2_per_s": 0.78, "isochoric_heat_capacity_MJ_per_m3_K": 2.02, "heat_carriers": {"median_free_path_nm": 21, "median_speed_km_per_s": 2.3, "median_lifetime_ps": 6.9, "percent_of_heat_capacity_that_carries_half_the_heat": 0.53}, "frequency_below_which_heat_is_carried_cm-1": {"50%": 40, "90%": 126}, "percent_of_heat_by_frequency_cm-1": {"0 to 25": 18, "25 to 50": 48, "50 to 75": 17, "75 to 100": 5, "100 to 125": 2, "125 to 150": 2, "150 to 175": 1, "175 to 200": 1, "200 to 225": 1, "over 225": 5}, "percent_of_heat_by_branch": {"1": 25, "2": 26, "3": 24, "4": 2, "5": 2, "6": 1, "7 to 114": 20}, "modes_that_carry_the_most_heat": [{"branch": 3, "at": "q = (0, 0, 1/5)", "equivalent_wavevectors": 2, "frequency_cm-1": 37, "speed_km_per_s": 4.3, "lifetime_ps": 12, "percent_of_heat": 4.2}, {"branch": 3, "at": "q = (1/5, 0, 0)", "equivalent_wavevectors": 2, "frequency_cm-1": 39, "speed_km_per_s": 4.3, "lifetime_ps": 12, "percent_of_heat": 4.1}, {"branch": 3, "at": "q = (0, 1/5, 0)", "equivalent_wavevectors": 2, "frequency_cm-1": 35, "speed_km_per_s": 4.2, "lifetime_ps": 12, "percent_of_heat": 3.8}, {"branch": 3, "at": "q = (0, 1/5, 1/5)", "equivalent_wavevectors": 4, "frequency_cm-1": 55, "speed_km_per_s": 3.8, "lifetime_ps": 6.9, "percent_of_heat": 3.1}, {"branch": 3, "at": "q = (1/5, 1/5, 0)", "equivalent_wavevectors": 4, "frequency_cm-1": 52, "speed_km_per_s": 3.8, "lifetime_ps": 6.4, "percent_of_heat": 2.9}, {"branch": 3, "at": "q = (1/5, 0, −1/5)", "equivalent_wavevectors": 2, "frequency_cm-1": 44, "speed_km_per_s": 4.2, "lifetime_ps": 8.9, "percent_of_heat": 2.9}, {"branch": 2, "at": "q = (0, 1/5, 0)", "equivalent_wavevectors": 2, "frequency_cm-1": 23, "speed_km_per_s": 2.9, "lifetime_ps": 20, "percent_of_heat": 2.9}, {"branch": 2, "at": "q = (0, 0, 1/5)", "equivalent_wavevectors": 2, "frequency_cm-1": 25, "speed_km_per_s": 2.8, "lifetime_ps": 19, "percent_of_heat": 2.6}], "heat_capacity_weighted_anharmonic_linewidth_percent_of_frequency": 3.5, "cubic_forces_at_classical_thermal_displacements_percent_of_harmonic": 17, "four_phonon_percent_of_heat_carrying_phonons_scattering": 7, "tunnelling_percent_of_conductivity": 26}, "structure": {"cell": {"a": 8.393, "b": 8.571, "c": 8.431, "beta": 109.19}, "sites": [["Ba", "4e", 0.2571, 0.1731, 0.7578], ["Ba", "4e", 0.2884, 0.6673, 0.9124], ["Mg", "2a", 0, 0, 0], ["C", "4e", 0.0068, 0.6439, 0.1446], ["C", "4e", 0.4242, 0.0552, 0.1597], ["N", "4e", 0.0014, 0.0427, 0.2555], ["N", "4e", 0.0136, 0.7481, 0.0473], ["N", "4e", 0.2821, 0.0024, 0.0897], ["N", "4e", 0.4362, 0.6122, 0.2674], ["F", "4e", 0.3707, 0.1298, 0.4981]], "relaxed_in": "r²SCAN", "starting_structure": "a calculated one from the Materials Project"}, "ground_state": {"method": "r²SCAN", "program": "dft", "energy_above_hull_meV_per_atom": 0, "magnetic_order": "none"}, "notes_on_the_results": {"notes": ["The isotopes' scattering is by Tamura's formula, with each atom's density of modes from our own sum over 8,771 wavevectors, in place of phono3py's widths.", "The four-phonon rates are our own sum of the golden rule. Beside the quartic constants, their amplitude has the cubic ones in second order, which cancel much of the quartic term where stiff bonds swing.", "Resonances, which the three-phonon rates already count, are subtracted from the four-phonon ones, and a rate that then falls below zero is set to zero.", "The isotopically pure conductivity isn't given, since it's sensitive to the four-phonon rates. A mode whose rate is set to zero may be left with hardly any scattering but the isotopes'.", "The conductivity would be 6% higher without four-phonon scattering, and unchanged in the relaxation-time approximation.", "Our own correction for the longest sound waves, which phono3py's mesh samples poorly, gives 15% of the conductivity.", "Tunnelling isn't calculated again for the mean values without four-phonon scattering and in grains, but is held at 0.41 W/(m K).", "By the fitted force constants, the lowest optical mode at Γ is 55 cm⁻¹, with 49% of its kinetic energy on Ba (30% on Ba2 and 19% on Ba1) and 46% on N (23% on N1 and 22% on N2); and the lowest mode of the waves that double the cell, at q = (1/2, 0, 0), is 45 cm⁻¹, moving the atoms mostly along c, with 86% of its kinetic energy on Ba (50% on Ba2 and 36% on Ba1).", "A separate calculation of its harmonic spectrum, by frozen waves, found no imaginary mode at its own wavevectors."]}, "run_times": {"this_property": ["Drawing of randomly displaced supercells: 4 s on 4 vCPUs (AMD EPYC).", "r²SCAN single point, 72 runs: from 10 s (114 atoms, 2 k-points) to 52 s (190 atoms, 4 k-points) on 16 vCPUs, summing to 26 min.", "r²SCAN single point, 2 runs (114 atoms, 1 k-point): 25 to 29 s each on 4 vCPUs (AMD EPYC).", "r²SCAN DFPT permittivity and Born charges with their ground state (38 atoms, 3×3×3 k-mesh, further k-points of its own for the field's response): 38 s on 16 vCPUs (AMD EPYC).", "phono3py and our own script, phonon Boltzmann transport with three-phonon scattering and randomly sampled four-phonon processes, after a fit of force constants to given forces (38 atoms, 125 three-phonon q-points): 37 min on 16 vCPUs (AMD EPYC).", "Together these used 17 vCPU-hours."]}}